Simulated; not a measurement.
{"formula": "Au7Zn3Ga", "space_group": "C2/m", "property": "relaxed structure and formation energy", "method": {"name": "r²SCAN", "program": "dft", "known_error": "On alloys and other crystals with few anions or none in our tests, it missed measured formation enthalpies by 0.05 eV per atom and volumes by 1.5% on average. Its competing phases and elements may have used any of our builds. Put on one zero, their energies agreed within 0.13 meV per atom in nine of ten, but about one magnetic run in fifty ended in another state."}, "notes": ["A learned potential took the relaxation's first steps, and DFT finished it. No distortion of lower symmetry was looked for, except any that an order of spins or orbitals brings, so the crystal may be unstable against one.", "The values with spin–orbit coupling rest on a further run, with no atom moved. All the others leave it out.", "The hull is built from a list of measured and predicted phases of these elements, in the same method. Most of those were relaxed by a learned potential and then loosely by DFT, which in a few left the potential's cell as it was.", "In our tests the cohesive energies of 22 transition metals missed by 0.4 eV per atom on average, and a compound carries its elements' errors in proportion.", "The states at the Fermi level are averaged over about 0.1 eV.", "A label such as Au1 counts that element's sites, in the structure's order.", "The crystal's structure is within 0.1 Å of space group Immm.", "The formation energy is relative to fcc Au, hcp Zn and α-Ga.", "Our list of phases has no other structure of this formula, so none was compared."], "structure": {"cell": {"a": 9.432, "b": 9.703, "c": 4.919, "beta": 120.98}, "sites": [["Au", "2a", 0, 0, 0], ["Au", "4i", 0.3203, 0, 0.8234], ["Au", "8j", 0.1741, 0.2773, 0.6747], ["Zn", "2d", 0, 0.5, 0.5], ["Zn", "4g", 0, 0.2688, 0], ["Ga", "2c", 0, 0, 0.5]], "relaxed_in": "r²SCAN", "before_relaxation": {"source": "a calculated one from the Alexandria database", "space_group": "C2/m", "cell": {"a": 9.353, "b": 9.836, "c": 4.989, "beta": 119.14}, "sites": [["Au", "2a", 0, 0, 0], ["Au", "4i", 0.3194, 0, 0.853], ["Au", "8j", 0.1743, 0.2768, 0.678], ["Zn", "2d", 0, 0.5, 0.5], ["Zn", "4g", 0, 0.2693, 0], ["Ga", "2c", 0, 0, 0.5]]}}, "values": {"formation_energy_eV_per_atom": -0.098, "energy_above_hull_meV_per_atom": 87, "cohesive_energy_eV_per_atom": 2.94, "band_gap_eV": 0.0, "states_at_fermi_level_per_eV_per_atom": 0.26, "unenhanced_sommerfeld_coefficient_mJ_per_K2_per_mol_of_atoms": 0.62, "density_g_per_cm3": 14.15, "volume_Å3_per_atom": 17.54, "magnetic_order": "none", "formation_energy_with_spin_orbit_eV_per_atom": -0.096, "band_gap_with_spin_orbit_eV": 0.0, "states_at_fermi_level_with_spin_orbit_per_eV_per_atom": 0.27, "dimensions_of_bonding": 3, "is_polar": false, "nearest_neighbours_Å": {"Au–Ga": 2.46, "Au–Zn": 2.58}, "neighbours": {"Au1": "2 Ga at 2.46 Å and 2 Zn at 2.61 Å", "Au2": "1 Ga at 2.59 Å, 4 Zn (2 at 2.67, 1 at 2.85 and 1 at 2.86 Å) and 7 Au at 2.91 to 3.29 Å", "Au3": "4 Zn at 2.58 to 2.85 Å, 6 Au at 2.80 to 3.29 Å and 1 Ga at 3.04 Å", "Zn1": "8 Au (4 at 2.58, 2 at 2.85 and 2 at 2.86 Å) [cube]", "Zn2": "9 Au at 2.61 to 2.85 Å", "Ga": "8 Au (2 at 2.46, 2 at 2.59 and 4 at 3.04 Å) [hexagonal bipyramid]"}, "shortest_distances_of_other_pairs_Å": {"Zn–Zn": 3.33, "Zn–Ga": 3.58}, "lowest_mixture_of_other_formulas": [{"formula": "Au5Zn3", "space_group": "Ibam", "share_of_atoms": 0.545, "formation_energy_eV_per_atom": -0.192, "structure_is_from": "the Materials Project"}, {"formula": "Au3Zn", "space_group": "Cmce", "share_of_atoms": 0.273, "formation_energy_eV_per_atom": -0.149, "structure_is_from": "the Materials Project"}, {"formula": "AuGa", "space_group": "Pnma", "share_of_atoms": 0.182, "formation_energy_eV_per_atom": -0.219, "structure_is_from": "the Materials Project"}], "energy_above_that_mixture_meV_per_atom": 87}, "notes_on_the_results": {"notes": ["No lower state came from starting with parallel spins."]}, "run_times": {"relaxation_and_ground_state": ["The learned potential PET-MAD, first guess at the structure, which DFT may not use (11 atoms): 16 s on 4 vCPUs (Intel Xeon).", "r²SCAN single point, 2 runs (11 atoms): 16 s (168 k-points, light settings) and 19 s (45 k-points, spin-polarised) on 4 vCPUs (Intel Xeon).", "r²SCAN single point, 2 runs (11 atoms, 168 k-points, spin-polarised, light settings): 10 to 16 s each on 16 vCPUs (Intel Xeon).", "r²SCAN relaxation, 2 runs (11 atoms): 38 s (245 k-points, 8 steps) and 45 s (486 k-points, 5 steps) on 16 vCPUs (Intel Xeon).", "r²SCAN single point with band energies (11 atoms, 245 k-points, bands at 320 k-points): 23 s on 16 vCPUs (Intel Xeon).", "r²SCAN single point with density of states (11 atoms, 90 k-points, 720-point k-mesh for the density of states): 20 s on 16 vCPUs (Intel Xeon).", "r²SCAN+SOC single point with density of states (11 atoms, 90 k-points, 720-point k-mesh for the density of states): 68 s on 16 vCPUs (Intel Xeon).", "Together these used 62 vCPU-minutes."]}}